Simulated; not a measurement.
{"formula": "NaNi(CO3)2", "space_group": "R-3", "property": "plasma frequency and Fermi velocity", "method": {"name": "r²SCAN+U (U = 2.4 eV on Ni)", "program": "The DFT code and BoltzTraP2 26.3.1", "known_error": "In our tests on 28 metals, its plasma frequencies missed the measured ones by 13% in the median and were mostly too high, most of all in the magnets Fe and FeSn, at 1.7 and 2.6 times the measured."}, "notes": ["BoltzTraP2 interpolated the bands from 940 irreducible k-points. The sums over the Fermi surface are at 300 K, without spin–orbit coupling. The plasma frequency is Drude's, unscreened. All electrons are taken to have one mean free path λ, which isn't calculated. Correlations that make electrons heavier are left out.", "These figures depend on the U, and this method can leave a real Mott insulator metallic.", "These are the figures of the magnetic order that is given, and can change much with that order.", "The remaining notes are on the crystal's structure and ground state.", "r²SCAN+U can choose the wrong magnetic order, or give one to a crystal that really has none."], "caution": "Some of these results are doubtful; see the notes after them.", "structure": {"cell": {"a": 4.698, "c": 16.136}, "sites": [["Na", "3a", 0, 0, 0], ["Ni", "3b", 0, 0, 0.5], ["C", "6c", 0, 0, 0.2379], ["O", "18f", 0.0247, 0.2835, 0.2391]], "relaxed_in": "r²SCAN+U (U = 2.4 eV on Ni)", "starting_structure": "a calculated one from the Alexandria database"}, "values": {"plasma_frequency_eV": 1.57, "rms_fermi_velocity_1e5_m_per_s": 2.4, "resistivity_times_mean_free_path_1e-16_ohm_m2": 47.7, "lowest_plasma_frequency_eV": 0.12, "highest_plasma_frequency_eV": 1.92, "resistivity_times_mean_free_path_along_best_axis_1e-16_ohm_m2": 31.8, "resistivity_times_mean_free_path_along_worst_axis_1e-16_ohm_m2": null, "spin_polarisation_of_current_percent": 100}, "ground_state": {"method": "r²SCAN+U", "program": "dft", "energy_above_hull_meV_per_atom": 36, "magnetic_order": "ferromagnetic", "kind_of_order_is_decided_in_this_method": false}, "notes_on_the_results": {"notes": ["The plasma frequency is 1.92 eV in the ab plane and 0.12 along c, with a root mean square of 1.57.", "The resistivity times λ is 31.8 × 10⁻¹⁶ Ω m² in the ab plane and 8600 along c, with a harmonic mean of 47.7. A product of over 999 isn't given as a value, since it is only rough, and the k-mesh's noise can make it far too low.", "The mean plasma frequency is 1.57 eV for the majority spin and 0.00 eV for the minority spin, which add in squares. In these sums the two spins have 0.17 and 0.00 states per eV and atom. With one relaxation time, the current's spin polarisation is 100%, in favour of the majority spin.", "A plasma frequency under 0.2 eV may be mostly the k-mesh's noise.", "The remaining notes are on the crystal's structure and ground state.", "The magnetic order is undecided, since the lowest states are too close to rank with confidence.", "The crystal comes out as a metal with its U, which suits insulators: a U favours moments, and an order of charges or orbitals that would open a gap can be missed."]}, "run_times": {"this_property": ["r²SCAN+U single point with band energies, 5 runs (10 atoms, 1,024 k-points, spin-polarised): from 25 s (bands at 120 k-points) to 46 s (bands at 320 k-points) on 16 vCPUs (Intel Xeon), summing to 2.7 min.", "BoltzTraP2, band interpolation and Boltzmann transport, 3 runs (10 atoms, 3 bands): from 2 s (120 irreducible k-points) to 5 s (940 irreducible k-points) on 4 vCPUs (Intel Xeon), summing to 10 s.", "Together these used 44 vCPU-minutes."]}}